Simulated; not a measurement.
{"formula": "Cs2Ag2TiS4", "space_group": "P4_2/mcm", "property": "relaxed structure and ground state", "method": {"name": "r²SCAN+D4", "program": "dft", "in_general": "The crystal is relaxed with density functional theory in a plane-wave PAW code, using r²SCAN+D4, with spin. That is r²SCAN, a meta-GGA functional, with the D4 correction for dispersion forces. DFT starts from a learned potential's guess (PET-MAD or PET-OMat) where that lies near the starting structure, and from the starting structure too where the guess goes far. A few collinear magnetic orders are tried wherever a moment survives, and the relaxation keeps the starting symmetry unless such an order lowers it. All this is at 0 K, for perfectly ordered crystals, without zero-point energy, spin–orbit coupling or a Hubbard U. D4 adds an attraction between pairs of atoms, whose strength goes by their elements, their numbers of neighbours and their estimated charges, and a term for triples. For many elements the pairs' strength can change abruptly with the number of neighbours, which put steps of up to 40 meV per atom in the energies of their measured crystals as we scaled the cells. Such steps turned up with Be, Na, Mg, K, Ca, Cr, Mn, Fe, Co, Ni, Rb, Sr, Tc, Ru, Pd, In, Sn, Cs, Ba, Eu, Re, Os, Tl and Pb, though seldom with some of them. Smaller ones, of up to about 7 meV per atom, also turned up with some of the other elements, most often Mo and W."}, "notes": ["The dispersion term of r²SCAN+D4 can change abruptly with an atom's number of neighbours. As we scaled measured crystals' cells, this put steps of up to 5 meV per atom in the energies of some with Cs. We didn't check this crystal or its elements' references for such a step. One could make its cell and energy wrong."], "values": {"volume_Å3_per_atom": 27.65, "density_g_per_cm3": 4.39, "formation_energy_eV_per_atom": -1.184, "band_gap_eV": 1.79, "least_direct_gap_eV": 2.1, "magnetic_order": "none"}, "structure": {"cell": {"a": 6.026, "c": 13.704}, "sites": [["Cs", "4i", 0.2698, 0.2698, 0], ["Ag", "4e", 0, 0.5, 0.25], ["Ti", "2b", 0, 0, 0.25], ["S", "8o", 0.2151, 0.2151, 0.3504]], "relaxed_in": "r²SCAN+D4", "starting_structure": "a measured one from the Crystallography Open Database", "before_relaxation": {"space_group": "P4_2/mcm", "cell": {"a": 6.024, "c": 13.566}, "sites": [["Cs", "4i", 0.2714, 0.2714, 0], ["Ag", "4e", 0, 0.5, 0.25], ["Ti", "2b", 0, 0, 0.25], ["S", "8o", 0.2148, 0.2148, 0.3519]]}}, "measured": ["Measured at 153 K: a = 6.024 Å and c = 13.566 Å (Huang and Ibers, Inorganic Chemistry, 2001; COD 4319682). The relaxed volume is 1.1% larger. In the measured cell, the relaxed fractional coordinates put every atom within 0.03 Å of its measured place."], "notes_on_the_results": {"notes": ["Relaxed Cs₂Ag₂TiS₄: space group P4_2/mcm, 18 atoms in the primitive cell, 27.65 Å³ per atom, 4.39 g/cm³", "Neighbours: Cs has 8 S (4 at 3.59 and 4 at 3.73 Å) [CsS₈ cube]. Ag has 4 S at 2.55 Å and 2 Ti at 3.01 Å [AgS₄ tetrahedron, angles 96 to 119°]. Ti has 4 S at 2.29 Å and 4 Ag at 3.01 Å [TiS₄ tetrahedron]. S has 1 Ti at 2.29 Å, 2 Ag at 2.55 Å and 4 Cs (2 at 3.59 and 2 at 3.73 Å). The shortest Cs–Cs distance is 3.92 Å.", "Formation energy: −1.184 eV per atom, from bcc Cs (space group Im-3m), fcc Ag (space group Fm-3m), ω-Ti (space group P6/mmm; r²SCAN+D4 puts this form 18 meV per atom lower than hcp Ti) and orthorhombic S₈ (space group Fddd).", "Magnetism: no moments survive from a start with parallel spins.", "Band gap (r²SCAN+D4): 1.79 eV, indirect, from M to Γ. The least direct gap is 2.10 eV, at M."]}, "run_times": {"this_calculation": ["r²SCAN+D4 single point, 2 runs (18 atoms): 11 s (18 k-points, spin-polarised) and 12 s (72 k-points) on 4 vCPUs (AMD EPYC).", "r²SCAN+D4 relaxation (18 atoms, 18 k-points, 4 steps): 10 s on 4 vCPUs (AMD EPYC).", "r²SCAN+D4 single point with band energies (18 atoms, 18 k-points, bands at 30 k-points): 21 s on 16 vCPUs (Intel Xeon).", "r²SCAN+D4 single point with band energies (18 atoms, 18 k-points, bands at 11 k-points): 8 s on 4 vCPUs (AMD EPYC).", "Together these used 8.3 vCPU-minutes."]}}